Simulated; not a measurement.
{"formula": "MgF2", "space_group": "P4_2/mnm", "property": "a dopant's or impurity's charge states, levels and formation energy", "of": {"defect": "As on F's site"}, "series": ["Guests on F's site in MgF2 (P4_2/mnm)", "As on F's site in different crystals"], "results": {"r²SCAN": {"method": {"name": "r²SCAN supercell at one k-point, searched from several starting structures in PBEsol, with more supplied afterwards, corrected for its size, and set against HSE06's band edges, with the energies of the states that are stable or nearly so from a larger supercell of 192 atoms", "program": "VASP 6.6.1 for the supercells and the alignment of the band edges, and our DFT code for the host's permittivities, gap in HSE06 and competing phases, with our own scripts for the search, the relaxations and the size correction", "known_error": "As it's run here, against 16 measured levels of s and p elements on a site (12 in Si or Ge), this method was 0.09 eV off on average, or 7% of the gap (34% at worst), where guessing mid-gap is 31% off. That passed our mark. It gave no value for 2 more. The tests of the method as it's run here weren't blind: the calculation, and our rules for which values count, were refined after results on those cases had been seen, though nothing was fitted to them. Formation energies were checked only for 8 interstitial 3d metals in Si, and were 0.43 eV (16%) from measured ones on average, and mostly too low.", "formation_energies": "They are VASP's, all lowered by 0.08 eV, which is our DFT code's difference from it on single points at a charge of +1, each with its own elements. That is because VASP's PAW files here are lighter. At a charge of +4 the shifted energy still lies about 0.21 eV above our DFT code's."}, "values": {"host_band_gap_in_HSE06_eV": 9.47, "stable_charges": [4, 3, 2, 1, 0, -1, -2], "further_charges_may_be_stable": true, "transition_levels": [{"charges": "+4/+3", "above_valence_band_eV": 2.89, "below_conduction_band_eV": 6.58}, {"charges": "+3/+2", "above_valence_band_eV": 3.32, "below_conduction_band_eV": 6.15}, {"charges": "+2/+1", "above_valence_band_eV": 4.66, "below_conduction_band_eV": 4.81}, {"charges": "+1/0", "above_valence_band_eV": 5.29, "below_conduction_band_eV": 4.18}, {"charges": "0/-1", "above_valence_band_eV": 6.87, "below_conduction_band_eV": 2.6}, {"charges": "-1/-2", "above_valence_band_eV": 7.73, "below_conduction_band_eV": 1.74}], "formation_energy_with_fermi_level_at_valence_band_top_eV": {"+4": -10.59, "+3": -7.71, "+2": -4.38, "+1": 0.28, "0": 5.57, "-1": 12.43, "-2": 20.16}, "formation_energy_with_fermi_level_in_mid_gap_eV": 5.01, "growth_for_these_energies": {"favours_the_defect": "most", "chemical_potentials_from_elements_at_0_K_eV": {"As": -0.06, "F": -5.12}, "in_equilibrium_with": ["solid MgAs₄ from the Materials Project", "solid Mg₃As₂ from the Materials Project"]}, "unpaired_electrons": {"+4": 0, "+3": 1, "+2": 0, "+1": 1, "0": 2, "-1": 1, "-2": 0}}, "bader_charges": {"method": "Bader's partition of r²SCAN's density in our DFT code, on VASP's structures and spins, in units of e. They are usually much smaller than formal charges.", "by_the_cell's_charge": {"+4": {"guest": 2.06, "atom_that_it_replaces": -0.9, "nearest_neighbours": [{"element": "F", "count": 5, "mean_charge": -0.77, "in_the_perfect_crystal": -0.9}]}, "+3": {"guest": 1.42, "atom_that_it_replaces": -0.9, "nearest_neighbours": [{"element": "F", "count": 2, "mean_charge": -0.75, "in_the_perfect_crystal": -0.9}]}, "+2": {"guest": 0.69, "atom_that_it_replaces": -0.9, "nearest_neighbours": [{"element": "F", "count": 2, "mean_charge": -0.77, "in_the_perfect_crystal": -0.9}]}, "+1": {"guest": -0.02, "atom_that_it_replaces": -0.9, "nearest_neighbours": [{"element": "F", "count": 1, "mean_charge": -0.78, "in_the_perfect_crystal": -0.9}]}, "0": {"guest": -0.7, "atom_that_it_replaces": -0.9, "nearest_neighbours": [{"element": "Mg", "count": 3, "mean_charge": 1.76, "in_the_perfect_crystal": 1.8}]}, "−1": {"guest": -1.44, "atom_that_it_replaces": -0.9, "nearest_neighbours": [{"element": "Mg", "count": 4, "mean_charge": 1.76, "in_the_perfect_crystal": 1.8}, {"element": "F", "count": 5, "mean_charge": -0.92, "in_the_perfect_crystal": -0.9}]}, "−2": {"guest": -2.17, "atom_that_it_replaces": -0.9, "nearest_neighbours": [{"element": "Mg", "count": 4, "mean_charge": 1.75, "in_the_perfect_crystal": 1.8}]}}}, "second_code": {"method": "Our DFT code repeated the stable states in r²SCAN as single points on VASP's structures and spins, with its own PAW files and its own energies of the elements. It then searched each for a lower electronic state, with the spin free and the atoms held. The structures, the band edges, any change in a larger supercell and any hydrogen-like estimate are taken from the first calculation, so those aren't checked.", "levels_above_valence_band": {"(+4/+3)": {"VASP_eV": 2.89, "dft_eV": 2.97, "difference_as_percent_of_the_gap": 0.9}, "(+3/+2)": {"VASP_eV": 3.32, "dft_eV": 3.37, "difference_as_percent_of_the_gap": 0.5}, "(+2/+1)": {"VASP_eV": 4.66, "dft_eV": 4.74, "difference_as_percent_of_the_gap": 0.8}, "(+1/0)": {"VASP_eV": 5.29, "dft_eV": 5.32, "difference_as_percent_of_the_gap": 0.3}, "(0/−1)": {"VASP_eV": 6.87, "dft_eV": 6.83, "difference_as_percent_of_the_gap": -0.4}, "(−1/−2)": {"VASP_eV": 7.73, "dft_eV": 7.68, "difference_as_percent_of_the_gap": -0.5}}, "formation_energy_from_the_elements_in_mid_gap": {"VASP_eV": 10.15, "dft_eV": 10.07, "difference_as_percent": -0.8}, "search_by_charge": {"+4": "It found no state more than 0.05 eV lower.", "+3": "It found no state more than 0.05 eV lower.", "+2": "It found no state more than 0.05 eV lower.", "+1": "It found no state more than 0.05 eV lower.", "0": "It found no state more than 0.05 eV lower.", "−1": "It found no state more than 0.05 eV lower.", "−2": "It found no state more than 0.05 eV lower."}}, "g0w0": {"method": "Our DFT code ran G₀W₀ from r²SCAN, without spin–orbit coupling, on the host's own cell, with a k-mesh of 5×3×3, and on the defect's closed shells, with the supercell's 78 sites and one k-point. A closed shell's quasiparticle gives the level with the atoms held, and our own code corrects that for the cell's size, taking its charge as a point. VASP's energy of the relaxation that follows is added where an electron leaves, and subtracted where one arrives. A level that takes several electrons at once is the mean of its steps. These levels weren't converged in the cell's size or checked against measurements, and a d or f level can depend strongly on the functional from which G₀W₀ starts.", "host's_gap_eV": 12.54, "levels": {"(+4/+3)": {"r²SCAN's_level_as_percent_of_HSE06's_gap": 31, "G₀W₀'s_level_above_its_valence_band_eV": 4.75, "as_percent_of_its_gap": 38, "steps": [{"from_charge": 4, "to_charge": 3, "G₀W₀'s_level_with_the_atoms_held_eV": 8.2, "r²SCAN's_relaxation_energy_in_the_first_supercell_eV": 3.89, "change_in_a_larger_supercell_eV": 0.44}]}, "(+3/+2)": {"r²SCAN's_level_as_percent_of_HSE06's_gap": 35, "G₀W₀'s_level_above_its_valence_band_eV": 5.01, "as_percent_of_its_gap": 40, "steps": [{"from_charge": 2, "to_charge": 3, "G₀W₀'s_level_with_the_atoms_held_eV": 3.17, "r²SCAN's_relaxation_energy_in_the_first_supercell_eV": 2.12, "change_in_a_larger_supercell_eV": -0.28}]}, "(+2/+1)": {"r²SCAN's_level_as_percent_of_HSE06's_gap": 49, "G₀W₀'s_level_above_its_valence_band_eV": 6.53, "as_percent_of_its_gap": 52, "steps": [{"from_charge": 2, "to_charge": 1, "G₀W₀'s_level_with_the_atoms_held_eV": 9.4, "r²SCAN's_relaxation_energy_in_the_first_supercell_eV": 2.77, "change_in_a_larger_supercell_eV": -0.11}]}, "(−1/−2)": {"r²SCAN's_level_as_percent_of_HSE06's_gap": 82, "G₀W₀'s_level_above_its_valence_band_eV": 9.78, "as_percent_of_its_gap": 78, "steps": [{"from_charge": -2, "to_charge": -1, "G₀W₀'s_level_with_the_atoms_held_eV": 8.23, "r²SCAN's_relaxation_energy_in_the_first_supercell_eV": 1.52, "change_in_a_larger_supercell_eV": 0.04}]}}}}, "HSE06": {"method": {"name": "HSE06 supercell at one k-point, with the atoms relaxed from where r²SCAN left them after a search in PBEsol, and also from where the other hybrid did, and from the structures that were supplied afterwards, and corrected for its size, with r²SCAN's changes of energy in a larger supercell of 192 atoms", "program": "Our DFT code, after the semilocal runs in VASP 6.6.1, with our own scripts for the search, the relaxations and the size correction", "known_error": "As it's run here, against 18 measured levels of s and p elements on a site (13 in Si or Ge), this method was 0.08 eV off on average, or 9% of the gap (36% at worst), and mostly too high, where guessing mid-gap is 32% off. That passed our mark. The tests of the method as it's run here weren't blind: the calculation, and our rules for which values count, were refined after results on those cases had been seen, though nothing was fitted to them."}, "values": {"host_band_gap_eV": 9.47, "stable_charges": [4, 3, 2, 1, 0, -1, -2], "further_charges_may_be_stable": true, "transition_levels": [{"charges": "+4/+3", "above_valence_band_eV": 3.11, "below_conduction_band_eV": 6.35}, {"charges": "+3/+2", "above_valence_band_eV": 3.34, "below_conduction_band_eV": 6.12}, {"charges": "+2/+1", "above_valence_band_eV": 4.81, "below_conduction_band_eV": 4.65}, {"charges": "+1/0", "above_valence_band_eV": 5.41, "below_conduction_band_eV": 4.06}, {"charges": "0/-1", "above_valence_band_eV": 6.87, "below_conduction_band_eV": 2.6}, {"charges": "-1/-2", "above_valence_band_eV": 7.69, "below_conduction_band_eV": 1.77}], "capture_of_a_carrier": {"charge_before": 1, "captures": "hole", "zero_phonon_line_eV": 4.81, "relaxation_energy_eV": 2.66, "mean_phonon_energy_meV": 39, "huang_rhys_factor": 67.8, "classical_barrier_to_nonradiative_capture_eV": 0.44, "emission_peak_if_radiative_eV": 2.16, "emission_width_at_300_K_eV": 0.95}}}, "DD-RSH-CAM": {"method": {"name": "DD-RSH-CAM supercell at one k-point, with the atoms relaxed from where r²SCAN left them after a search in PBEsol, and also from where the other hybrid did, and from the structures that were supplied afterwards, and corrected for its size, with r²SCAN's changes of energy in a larger supercell of 192 atoms", "program": "Our DFT code, after the semilocal runs in VASP 6.6.1, with our own scripts for the search, the relaxations and the size correction", "known_error": "As it's run here, against 16 measured levels of s and p elements on a site (13 in Si or Ge), this method was 0.10 eV off on average, or 10% of the gap (42% at worst), and mostly too high, where guessing mid-gap is 31% off. That passed our mark. It gave no value for 2 more. The tests of the method as it's run here weren't blind: the calculation, and our rules for which values count, were refined after results on those cases had been seen, though nothing was fitted to them."}, "values": {"host_band_gap_eV": 14.21, "stable_charges": [4, 3, 2, 1, 0, -1, -2], "further_charges_may_be_stable": true, "transition_levels": [{"charges": "+4/+3", "above_valence_band_eV": 6.43, "below_conduction_band_eV": 7.78}, {"charges": "+3/+2", "above_valence_band_eV": 6.67, "below_conduction_band_eV": 7.54}, {"charges": "+2/+1", "above_valence_band_eV": 7.95, "below_conduction_band_eV": 6.27}, {"charges": "+1/0", "above_valence_band_eV": 8.71, "below_conduction_band_eV": 5.5}, {"charges": "0/-1", "above_valence_band_eV": 10.36, "below_conduction_band_eV": 3.85}, {"charges": "-1/-2", "above_valence_band_eV": 11.23, "below_conduction_band_eV": 2.98}], "capture_of_a_carrier": {"charge_before": 3, "captures": "electron", "zero_phonon_line_eV": 7.54, "relaxation_energy_eV": 1.98, "mean_phonon_energy_meV": null, "huang_rhys_factor": null, "classical_barrier_to_nonradiative_capture_eV": null, "emission_peak_if_radiative_eV": 5.57, "emission_width_at_300_K_eV": null}}}}, "formation_energy_from_the_elements_in_mid_gap": {"about": "The guest comes from its element at 0 K, and any atom that it replaces returns to its own, so no compound limits their chemical potentials. The Fermi level is in the middle of HSE06's gap, and each method has its own lowest charge there. The elements have r²SCAN's structures and magnetic orders in each method, but for weak moments and moves worth under 0.05 eV, and any change that r²SCAN found in a larger supercell is added in each. Unless it's noted otherwise, the r²SCAN and rev-vdW-DF2 values are VASP's, shifted by our DFT code's difference from it on single points in r²SCAN. The HSE06 value comes from the same code and supercells as its levels, with no dispersion forces. The rev-vdW-DF2 value comes from single points in VASP on r²SCAN's structures and spins, at each charge within 0.5 eV of the lowest in r²SCAN. HSE06's and rev-vdW-DF2's formation energies haven't been checked against measurements. The charge in mid-gap is +1 in r²SCAN, +2 in HSE06, +2 in rev-vdW-DF2.", "r²SCAN": {"program": "VASP, shifted towards our DFT code", "charge": 1, "energy_eV": 10.07}, "HSE06": {"program": "our DFT code", "charge": 2, "energy_eV": 9.88, "by_charge_with_fermi_level_at_valence_band_top_eV": {"+4": -6.04, "+3": -2.92, "+2": 0.42, "+1": 5.23, "0": 10.64, "−1": 17.51, "−2": 25.2}}, "rev-vdW-DF2": {"program": "VASP, shifted towards our DFT code", "charge": 2, "energy_eV": 9.75}, "agreement": {"on_the_sign": "they agree", "spread_eV": 0.32, "spread_as_percent_of_the_mean_size": 3}}, "explaining_quantities": {"about": "These are for the first supercell, and the charges that came out stable, except those whose energy is only an estimate. Each functional relaxes from the last one's structure, and stops once it's predicted to gain under 8 meV more (16 in r²SCAN, after its first step), so distances may be a few hundredths of an Å off its own minimum, or still the last one's. One k-point can split bonds that should be equal, by as much as 6% for a soft centre in a narrow gap, and so a splitting of that size doesn't show a real distortion. A guest's move off its site may be false too. Orbitals are Kohn–Sham ones at the supercell's one k-point, which misses the band edges, and count from that functional's own valence-band top with no correction for the cell's charge, so they aren't transition levels. The nearest atoms needn't all be bonded.", "host_band_edges_on_r²SCAN's_structure_with_the_mean_potentials_aligned": {"r²SCAN": {"valence_band_top_eV": 0.0, "conduction_band_bottom_eV": 8.05}, "HSE06": {"valence_band_top_eV": -1.13, "conduction_band_bottom_eV": 8.34}}, "host_static_permittivity_in_r²SCAN_principal_values": [4.6, 5.4, 5.4], "r²SCAN": {"moments_and_shares": "within VASP's atomic spheres", "nearest_atoms_of_the_replaced_atom_Å": {"Mg": [1.98, 1.99, 1.99]}, "by_charge": {"+4": {"nearest_atoms_Å": {"F": [1.8, 1.95, 1.97, 2.0, 2.01]}, "guest_off_its_site_Å": 1.36, "largest_move_of_a_host_atom_Å": 1.93, "the_cell's_moment_μB": 0, "highest_filled_orbital": {"eV": -0.1, "percent_on_the_guest": 4}, "lowest_empty_orbital": {"eV": 6.34, "percent_on_the_guest": 55}}, "+3": {"nearest_atoms_Å": {"F": [1.8, 1.8, 2.53]}, "guest_off_its_site_Å": 1.46, "largest_move_of_a_host_atom_Å": 2.08, "the_cell's_moment_μB": 1, "moment_on_the_guest_μB": 0.45, "highest_filled_orbital": {"eV": 2.7, "percent_on_the_guest": 64}, "lowest_empty_orbital": {"eV": 4.67, "percent_on_the_guest": 70}}, "+2": {"nearest_atoms_Å": {"F": [1.89, 1.9], "Mg": [2.62]}, "guest_off_its_site_Å": 1.15, "largest_move_of_a_host_atom_Å": 1.83, "the_cell's_moment_μB": 0, "highest_filled_orbital": {"eV": 3.51, "percent_on_the_guest": 65}, "lowest_empty_orbital": {"eV": 6.16, "percent_on_the_guest": 62}}, "+1": {"nearest_atoms_Å": {"F": [1.96, 2.62], "Mg": [2.49]}, "guest_off_its_site_Å": 0.8, "largest_move_of_a_host_atom_Å": 1.43, "the_cell's_moment_μB": 1, "moment_on_the_guest_μB": 0.43, "highest_filled_orbital": {"eV": 3.62, "percent_on_the_guest": 68}, "lowest_empty_orbital": {"eV": 5.54, "percent_on_the_guest": 72}}, "0": {"no_atom_moved_in_this_functional": true, "nearest_atoms_Å": {"Mg": [2.33, 2.46, 2.47]}, "guest_off_its_site_Å": 0.2, "largest_move_of_a_host_atom_Å": 0.53, "the_cell's_moment_μB": 2, "moment_on_the_guest_μB": 0.83, "highest_filled_orbital": {"eV": 4.04, "percent_on_the_guest": 64}, "lowest_empty_orbital": {"eV": 5.66, "percent_on_the_guest": 71}}, "-1": {"nearest_atoms_Å": {"Mg": [2.37, 2.51, 2.51, 2.63], "F": [2.83, 2.84, 2.84, 2.85, 2.88]}, "guest_off_its_site_Å": 0.98, "largest_move_of_a_host_atom_Å": 0.55, "the_cell's_moment_μB": 1, "moment_on_the_guest_μB": 0.39, "highest_filled_orbital": {"eV": 4.78, "percent_on_the_guest": 67}, "lowest_empty_orbital": {"eV": 6.02, "percent_on_the_guest": 69}}, "-2": {"nearest_atoms_Å": {"Mg": [2.35, 2.46, 2.48, 2.55], "F": [2.89, 2.93]}, "guest_off_its_site_Å": 1.15, "largest_move_of_a_host_atom_Å": 0.71, "the_cell's_moment_μB": 0, "highest_filled_orbital": {"eV": 5.28, "percent_on_the_guest": 68}, "lowest_empty_orbital": {"eV": 8.85, "percent_on_the_guest": 4}}}}, "HSE06": {"moments_and_shares": "Hirshfeld's and Voronoi's, in our DFT code", "nearest_atoms_of_the_replaced_atom_Å": {"Mg": [1.98, 1.99, 1.99]}, "by_charge": {"+4": {"nearest_atoms_Å": {"F": [1.78, 1.94, 1.96, 1.98, 2.0]}, "guest_off_its_site_Å": 1.39, "largest_move_of_a_host_atom_Å": 1.93, "the_cell's_moment_μB": 0, "highest_filled_orbital": {"eV": 0.59, "percent_on_the_guest": 37}, "lowest_empty_orbital": {"eV": 8.21, "percent_on_the_guest": 42}}, "+3": {"nearest_atoms_Å": {"F": [1.79, 1.79, 2.54]}, "guest_off_its_site_Å": 1.44, "largest_move_of_a_host_atom_Å": 2.07, "the_cell's_moment_μB": 1, "moment_on_the_guest_μB": 0.67, "highest_filled_orbital": {"eV": 3.36, "percent_on_the_guest": 60}, "lowest_empty_orbital": {"eV": 6.21, "percent_on_the_guest": 60}}, "+2": {"nearest_atoms_Å": {"F": [1.88, 1.88], "Mg": [2.61]}, "guest_off_its_site_Å": 1.14, "largest_move_of_a_host_atom_Å": 1.82, "the_cell's_moment_μB": 0, "highest_filled_orbital": {"eV": 4.16, "percent_on_the_guest": 58}, "lowest_empty_orbital": {"eV": 7.82, "percent_on_the_guest": 51}}, "+1": {"nearest_atoms_Å": {"F": [1.93, 2.59], "Mg": [2.48]}, "guest_off_its_site_Å": 0.82, "largest_move_of_a_host_atom_Å": 1.43, "the_cell's_moment_μB": 1, "moment_on_the_guest_μB": 0.7, "highest_filled_orbital": {"eV": 4.36, "percent_on_the_guest": 64}, "lowest_empty_orbital": {"eV": 7.11, "percent_on_the_guest": 62}}, "0": {"nearest_atoms_Å": {"Mg": [2.34, 2.44, 2.44]}, "guest_off_its_site_Å": 0.17, "largest_move_of_a_host_atom_Å": 0.53, "the_cell's_moment_μB": 2, "moment_on_the_guest_μB": 1.41, "highest_filled_orbital": {"eV": 4.64, "percent_on_the_guest": 56}, "lowest_empty_orbital": {"eV": 7.11, "percent_on_the_guest": 60}}, "-1": {"nearest_atoms_Å": {"Mg": [2.39, 2.49, 2.5, 2.6], "F": [2.8, 2.81, 2.83, 2.85, 2.86]}, "guest_off_its_site_Å": 0.99, "largest_move_of_a_host_atom_Å": 0.54, "the_cell's_moment_μB": 1, "moment_on_the_guest_μB": 0.66, "highest_filled_orbital": {"eV": 5.4, "percent_on_the_guest": 58}, "lowest_empty_orbital": {"eV": 7.46, "percent_on_the_guest": 58}}, "-2": {"nearest_atoms_Å": {"Mg": [2.35, 2.47, 2.48, 2.54, 2.94], "F": [2.86, 2.89, 2.92, 2.94]}, "guest_off_its_site_Å": 1.17, "largest_move_of_a_host_atom_Å": 0.7, "the_cell's_moment_μB": 0, "highest_filled_orbital": {"eV": 6.01, "percent_on_the_guest": 58}, "lowest_empty_orbital": {"eV": 10.26, "percent_on_the_guest": 2}}}}, "DD-RSH-CAM": {"moments_and_shares": "Hirshfeld's and Voronoi's, in our DFT code", "nearest_atoms_of_the_replaced_atom_Å": {"Mg": [1.99, 1.99, 1.99]}, "by_charge": {"+4": {"nearest_atoms_Å": {"F": [1.73, 1.9, 1.92, 1.94, 1.97]}, "guest_off_its_site_Å": 1.4, "largest_move_of_a_host_atom_Å": 1.96, "the_cell's_moment_μB": 0, "highest_filled_orbital": {"eV": 2.11, "percent_on_the_guest": 46}, "lowest_empty_orbital": {"eV": 13.58, "percent_on_the_guest": 35}}, "+3": {"nearest_atoms_Å": {"F": [1.74, 1.75, 2.63]}, "guest_off_its_site_Å": 1.45, "largest_move_of_a_host_atom_Å": 2.07, "the_cell's_moment_μB": 1, "moment_on_the_guest_μB": 0.69, "highest_filled_orbital": {"eV": 4.63, "percent_on_the_guest": 64}, "lowest_empty_orbital": {"eV": 10.98, "percent_on_the_guest": 61}}, "+2": {"nearest_atoms_Å": {"F": [1.81, 1.82], "Mg": [2.54]}, "guest_off_its_site_Å": 1.13, "largest_move_of_a_host_atom_Å": 1.6, "the_cell's_moment_μB": 0, "highest_filled_orbital": {"eV": 5.58, "percent_on_the_guest": 61}, "lowest_empty_orbital": {"eV": 12.64, "percent_on_the_guest": 49}}, "+1": {"nearest_atoms_Å": {"F": [1.88, 2.66], "Mg": [2.51]}, "guest_off_its_site_Å": 0.89, "largest_move_of_a_host_atom_Å": 1.42, "the_cell's_moment_μB": 1, "moment_on_the_guest_μB": 0.73, "highest_filled_orbital": {"eV": 5.92, "percent_on_the_guest": 60}, "lowest_empty_orbital": {"eV": 11.93, "percent_on_the_guest": 62}}, "0": {"nearest_atoms_Å": {"Mg": [2.35, 2.47, 2.48], "F": [2.92, 2.93, 2.93, 2.93]}, "guest_off_its_site_Å": 0.18, "largest_move_of_a_host_atom_Å": 0.55, "the_cell's_moment_μB": 2, "moment_on_the_guest_μB": 1.45, "highest_filled_orbital": {"eV": 6.36, "percent_on_the_guest": 58}, "lowest_empty_orbital": {"eV": 11.99, "percent_on_the_guest": 59}}, "-1": {"nearest_atoms_Å": {"Mg": [2.39, 2.49, 2.49, 2.66], "F": [2.81, 2.83, 2.84, 2.86, 2.9]}, "guest_off_its_site_Å": 0.89, "largest_move_of_a_host_atom_Å": 0.51, "the_cell's_moment_μB": 1, "moment_on_the_guest_μB": 0.68, "highest_filled_orbital": {"eV": 7.49, "percent_on_the_guest": 61}, "lowest_empty_orbital": {"eV": 12.41, "percent_on_the_guest": 56}}, "-2": {"nearest_atoms_Å": {"Mg": [2.36, 2.47, 2.48, 2.57], "F": [2.88, 2.9, 2.93, 2.94]}, "guest_off_its_site_Å": 1.1, "largest_move_of_a_host_atom_Å": 0.67, "the_cell's_moment_μB": 0, "highest_filled_orbital": {"eV": 8.12, "percent_on_the_guest": 59}, "lowest_empty_orbital": {"eV": 15.04, "percent_on_the_guest": 2}}}}}, "structure": {"host": {"relaxed_in": "r²SCAN", "relaxed_by": "our DFT code", "cell": {"a": 4.619, "c": 3.045}, "sites": [["Mg", "2a", 0, 0, 0], ["F", "4f", 0.303, 0.303, 0]], "starting_structure": "a measured one from the Crystallography Open Database"}, "defect_in_r²SCAN": {"supercell_vectors_Å": [[9.239, 0.0, -3.045], [0.0, 4.619, -9.134], [4.619, 9.239, 0.0]], "the_16_nearest_atoms_from_the_guest_by_charge_Å": {"+4": [["F", 1.02, -1.48, 0.01], ["F", -0.9, -1.03, -1.39], ["F", -0.93, -1.02, 1.41], ["F", 1.28, 0.6, 1.41], ["F", 1.31, 0.6, -1.4], ["Mg", 0.37, 2.41, 1.73], ["Mg", 0.3, 2.45, -1.7], ["F", 1.09, 2.89, 0.0], ["Mg", 0.17, -2.76, -1.59], ["Mg", 0.24, -2.75, 1.6], ["F", -0.71, 1.29, -2.95], ["F", -0.73, 1.33, 2.99], ["F", -0.72, -3.4, 0.02], ["F", -3.09, 0.67, -1.44], ["Mg", -1.92, -0.2, 3.0], ["Mg", -2.08, -0.19, -2.95]], "+3": [["F", -0.34, -0.5, 1.7], ["F", -0.67, 1.66, 0.21], ["F", 2.13, -1.35, 0.17], ["F", 1.88, 1.14, -1.34], ["F", -0.53, -2.71, 0.16], ["F", 1.91, 1.18, 1.7], ["F", -2.55, -1.17, 0.24], ["Mg", 2.88, 0.37, 0.21], ["Mg", -1.75, -2.18, -1.32], ["Mg", 1.0, 0.46, -3.03], ["Mg", -1.64, -2.17, 1.75], ["F", -0.55, 1.67, -2.75], ["F", -2.88, 1.17, -1.29], ["Mg", 0.89, 0.4, 3.28], ["Mg", -1.67, 2.7, -1.41], ["F", -2.87, 1.18, 1.66]], "+2": [["F", 0.39, -1.15, 1.46], ["F", 0.38, -1.16, -1.45], ["Mg", -2.6, -0.35, 0.01], ["F", -1.97, 0.45, -1.72], ["F", -1.97, 0.46, 1.73], ["Mg", 1.67, 1.97, -1.6], ["F", -2.16, -2.16, 0.01], ["Mg", 1.69, 1.96, 1.63], ["F", 2.58, -1.89, -0.04], ["F", 0.61, 0.99, -2.99], ["Mg", -0.82, -0.43, -3.09], ["F", 0.59, 1.0, 3.01], ["Mg", -0.82, -0.42, 3.11], ["F", 2.92, 0.45, 1.51], ["F", 2.94, 0.46, -1.51], ["F", -2.14, 2.65, 0.01]], "+1": [["F", 0.15, -1.4, -1.36], ["Mg", -2.44, -0.45, 0.19], ["F", -0.09, -1.78, 1.92], ["Mg", 1.41, 1.71, -1.46], ["F", -2.3, 0.14, -1.65], ["Mg", 1.46, 1.68, 1.77], ["F", -2.19, 0.23, 1.94], ["F", 0.38, 0.73, -2.91], ["F", 2.25, -2.12, 0.15], ["F", 2.76, 0.24, -1.41], ["Mg", -1.05, -0.69, -2.93], ["F", 2.74, 0.23, 1.7], ["F", 0.38, 0.71, 3.17], ["F", -0.1, 2.99, -1.38], ["F", -0.12, 2.87, 1.64], ["F", 2.21, 2.51, 0.16]], "0": [["Mg", -1.6, -1.69, 0.0], ["Mg", 1.35, 1.27, 1.62], ["Mg", 1.35, 1.26, -1.63], ["F", -2.38, -0.61, -1.57], ["F", -2.39, -0.61, 1.57], ["F", -0.48, -2.44, -1.56], ["F", -0.49, -2.43, 1.56], ["F", -0.22, 2.5, -1.59], ["F", -0.22, 2.51, 1.59], ["F", 2.17, 2.04, 0.0], ["F", 0.2, 0.12, 3.02], ["F", 0.22, 0.13, -3.02], ["F", 2.59, -0.3, -1.57], ["F", 2.59, -0.29, 1.58], ["F", -2.6, 1.83, 0.0], ["F", 1.98, -2.65, 0.0]], "-1": [["Mg", -0.83, -2.22, 0.02], ["Mg", 1.86, 0.53, 1.6], ["Mg", 1.9, 0.55, -1.54], ["Mg", -0.57, 2.56, 0.04], ["F", 0.67, 2.12, -1.76], ["F", -1.86, -1.35, -1.67], ["F", 0.62, 2.09, 1.82], ["F", -1.86, -1.31, 1.72], ["F", -2.39, 1.6, 0.05], ["F", 2.83, 1.3, 0.06], ["F", 0.82, -0.49, -3.03], ["F", 0.8, -0.49, 3.07], ["Mg", -2.87, 0.36, -1.46], ["Mg", -2.9, 0.37, 1.55], ["F", 0.27, -2.94, -1.5], ["F", 0.24, -2.93, 1.56]], "-2": [["Mg", -0.69, -2.25, 0.01], ["Mg", 1.84, 0.42, 1.57], ["Mg", 1.88, 0.43, -1.55], ["Mg", -0.41, 2.51, 0.02], ["F", -2.36, 1.68, 0.02], ["F", -1.8, -1.56, -1.71], ["F", -1.81, -1.55, 1.74], ["F", 0.9, 2.17, -1.79], ["F", 0.87, 2.15, 1.83], ["Mg", -2.58, 0.27, -1.43], ["Mg", -2.6, 0.28, 1.49], ["F", 2.91, 1.17, 0.05], ["F", 0.96, -0.6, 3.14], ["F", 0.97, -0.61, -3.14], ["F", 0.44, -3.02, -1.5], ["F", 0.41, -3.02, 1.53]]}}}, "notes": {"on all the methods": ["Charges from +4 to −2 were calculated, in a supercell of 78 atoms whose images lie 9.7 Å apart. There, at one mean-value k-point, away from Γ, VASP relaxed 142 defect structures with PBEsol, and then, with r²SCAN, the best at each charge that the defect held. A relaxation stops, often at its first step in the second functional, once it is predicted to gain under 4 meV more in the first or 8 meV in the second (16 after its first step), and that gain is counted. One that runs out of steps may have up to 50 meV left. The size correction (after Kumagai and Oba) uses a static permittivity of 4.6 to 5.4 by axis. Of the structures in PBEsol, 76 began from random distortions, at charges of +4, +3, +2, +1, 0, −1 and −2, and one of these came to no usable end. Where PBEsol left other forms near the best there, the lowest few were relaxed in r²SCAN too. Last, eleven in PBEsol began from the best structure of a nearby charge. That stage, with its finds carried to nearby charges, lowered the first supercell's own state by 0.10 eV at +1. Since the first supercell's size can decide between close structures, eight more of them, at charges of +4, +3, +2, 0 and −1, were relaxed in r²SCAN in a larger one too. So were two that came of relaxing a winner's structure at a nearby charge in the first supercell, at charges of +4 and +1. For the charge +2 such a structure lies 0.14 eV (1% of HSE06's gap) below the earlier choice there, and 0.03 eV above it in the first supercell. It takes that one's place in both cells. Unless it was supplied later, a structure that was replaced didn't go on to the hybrids, in which it could be the lower. After all that, one more structure was supplied, since earlier runs suggested a lower state or a further stable charge. At +4 there was one that this study's own search had found and set aside, since atoms that it pushes outwards end in the far half of the first supercell. That one was relaxed in r²SCAN in the first supercell and, if it was sound there, in the larger one, which decides. That lowered r²SCAN's own state by 0.37 eV at +4. A form that had been set aside was also relaxed in PBEsol at any nearby charges that the defect held, and was supplied there only if it then seemed likely to win. At +4 one Mg that has left its site ends 5.3 Å from the defect's centre in the first supercell. Such a form may be two defects that would part further in a crystal, and the size correction takes its charge as one point, so its energy is less sure than usual.", "Only the nearest neighbours are listed, so longer bonds may be left out.", "Every value leaves out spin–orbit coupling, which in r²SCAN hardly changes the host's gap.", "The host was relaxed with its symmetry kept. On a coarser k-mesh that both codes took, VASP's gap with the supercell's PAW files differs from our DFT code's in HSE06 by −0.035 eV (−0.4%), and in DD-RSH-CAM by −0.087 eV (−0.6%). The conduction-band bottom is set by our DFT code's gap, so depths below it from VASP's cells would change by as much against VASP's own.", "DD-RSH-CAM's share of exact exchange comes from the electronic permittivity in r²SCAN, and wasn't made self-consistent. Fitted to the screening in the random-phase approximation on r²SCAN's bands, its inverse range is 1.53 Å⁻¹.", "The search can still miss a lower structure. In 91 settled defects of a random sample, twelve further random starting structures at each charge that they held lowered the least energy at some Fermi level by over 0.1 eV in 11, in r²SCAN's first supercell. The median of those falls was 0.4 eV (17% of the gap), and the largest 1.9 eV. Counting unstable charges too, 27 of 424 states fell by over 0.1 eV. This record's values include no such further random structures.", "At a charge of +1, the stage with random starts replaced the search's earlier state, for a gain of under 0.5 eV. That earlier state didn't go on to any larger supercell or hybrid, where it could be the lower. ", "To scale any error here, 0.1 eV is 1.1% of this crystal's gap in HSE06. The tests and other runs of ours that the methods' notes cite mostly used earlier builds of the programs."], "on r²SCAN": ["Aligned by the mean electrostatic potential, HSE06's valence-band top lies 1.13 eV below r²SCAN's, and its conduction-band bottom 0.29 eV above r²SCAN's, whose gap is 8.05 eV with the supercell's settings. Unless it is said below, a deep level stays put while those edges move, so its depth changes by that edge's shift.", "With r²SCAN, VASP also relaxed the states that are stable or nearly so in a larger supercell, of 192 atoms whose images lie 13.1 Å apart, and corrected them likewise. That changed their energies by −0.03 eV at +4, +0.41 eV at +3, +0.13 eV at +2, +0.02 eV at +1, +0.07 eV at 0, +0.03 eV at −1 and +0.06 eV at −2. The results include those changes, while the structures and the relaxation that follows a capture are the first cell's. Any other charge takes the change of the nearest one that was repeated, or of that one's earlier structure where the larger cell chose another. Counting from the valence-band top, and with the structures that the larger cell chose, the first cell alone gave (+4/+3) at 2.45 eV; (+3/+2) at 3.60 eV; (+2/+1) at 4.77 eV; (+1/0) at 5.24 eV; (0/−1) at 6.91 eV; (−1/−2) at 7.69 eV. A still larger cell might move (+4/+3), (+3/+2) and (+2/+1) by up to as much again, either way.", "At a charge of −2, it has 4 Mg at 2.35 to 2.55 Å, where F had 3 Mg at 1.99 Å, and lies 1.1 Å off the site, and 5 F atoms have moved 0.7 Å away from the defect's site. At a charge of −1, with one unpaired electron and 72% of the atoms' spin on one As, it has 4 Mg at 2.37 to 2.63 Å and 5 F at 2.83 to 2.88 Å, where F had 3 Mg at 1.99 Å and 4 F at 2.81 Å, and lies 1.0 Å off the site. At a charge of 0, with two unpaired electrons and 77% of the atoms' spin on one As, it has 3 Mg at 2.33 to 2.47 Å, where F had 3 Mg at 1.99 Å. At a charge of +1, with one unpaired electron and 75% of the atoms' spin on one As, it has 1 F at 1.96 Å, where F had 3 Mg at 1.99 Å (of which 3 Mg are now 2.49 to 2.85 Å away), and lies 0.8 Å off the site, and one Mg atom has moved 1.4 Å away from the defect's site. At a charge of +2, it has 2 F at 1.90 Å, where F had 3 Mg at 1.99 Å (of which 3 Mg are now 2.62 to 3.06 Å away), and lies 1.2 Å off the site, and one Mg atom has moved 1.8 Å away from the defect's site.", "Of that relaxation, 0.58 eV is the correction for the cell's size, mostly for the ions' polarisation beyond it. The motion and its forces are only those within the cell. By the forces that set off that motion, the phonons' mean energy is 49 meV, and so the Huang–Rhys factor is 57. The two states' parabolas cross 0.38 eV up, which is the classical barrier to capture without light. Any error in HSE06's gap passes into these energies. Stiff modes rule the phonons' mean energy, so the Huang–Rhys factor is a lower bound. In our tests of an earlier version of this method in GaN, emission peaks were 0.15 to 0.9 eV too low, or 4 to 26% of its gap.", "The study stops at a charge of +4, though the defect may have more electrons to lose. So a level may be missing, and the formation energy too high where the Fermi level is low. Runs beyond it were made, but some didn't settle or moved atoms too far out for this cell.", "F₂ is taken as no richer than at 1000 K and 1 bar, and all else is at 0 K. With the Fermi level less than 2.65 eV above the valence-band top its energy is below zero, so it would form until it had pushed the Fermi level back.", "The size correction reaches 5.9 eV in the first supercell, so the energy at a charge of +4, +3 and +2 is less sure. Its structure at a charge of +4 and +3 isn't described here, and may differ by bonds that are broken or made. HSE06 often makes so wide a gap too narrow, by a few tenths of an eV or, in the widest, by over 2 eV, so levels may lie further from one edge or both than is given, and one just inside the true gap may be missed. The edges' error also passes into the formation energies of charged states, and of those with a shallow or localised carrier.", "The chemical potentials rest on energies at 0 K in r²SCAN, by our DFT code, of the elements, the host and any competing phases, each relaxed within its symmetry and searched for lower magnetic states in small cells. Those phases were picked from lists of known and predicted crystals by earlier calculations and learned potentials' estimates, so one may have been missed. Unmeasured cells that seem to be only the host with a little of the guest weren't counted."], "on HSE06": ["Our DFT code then relaxed the perfect cell and nine of the defect's structures in HSE06, on the same lattice. The perfect cell's atoms hardly moved. The valence-band top and the gap of 9.47 eV are HSE06's by our DFT code for the crystal's own cell, whose atoms were relaxed likewise, but on a k-mesh and with its symmetry kept. That hardly changed the gap.", "At each structure's end our DFT code searched for a lower electronic state, with the net spin free. The atoms were held in that search, so it can miss a state that is lower only once they have moved. For the states that count it found none more than 0.03 eV lower.", "At a charge of +2 the defect was also relaxed from the structure and spin that it has in DD-RSH-CAM, which gave no clearly lower state that it holds tightly. Last, this hybrid relaxed the defect straight from each supplied structure. At +4 that gave the state that counts, whose gain on relaxing is from there.", "With r²SCAN, VASP also relaxed the states that are stable or nearly so in a larger supercell, of 192 atoms whose images lie 13.1 Å apart, and corrected them likewise. That changed their energies by −0.03 eV at +4, +0.41 eV at +3, +0.13 eV at +2, +0.02 eV at +1, +0.07 eV at 0, +0.03 eV at −1 and +0.06 eV at −2. HSE06 wasn't run in that cell, and its energies at those charges are given the same changes. A still larger cell might move a level by up to as much again, either way. Any other charge takes the change of the nearest one that was repeated, or of that one's earlier structure where the larger cell chose another.", "Counting from the valence-band top, the study from r²SCAN's energies, in the same gap, has (+4/+3) at 2.89 eV; (+3/+2) at 3.32 eV; (+2/+1) at 4.66 eV; (+1/0) at 5.29 eV; (0/−1) at 6.87 eV; (−1/−2) at 7.73 eV.", "At a charge of −2, it has 4 Mg at 2.35 to 2.54 Å and 1 F at 2.86 Å, where F had 3 Mg at 1.99 Å, and lies 1.2 Å off the site. At a charge of −1, with one unpaired electron and 66% of the atoms' spin on one As, it has 4 Mg at 2.39 to 2.60 Å and 5 F at 2.80 to 2.86 Å, where F had 3 Mg at 1.99 Å and 4 F at 2.81 Å, and lies 1.0 Å off the site. At a charge of 0, with two unpaired electrons and 71% of the atoms' spin on one As, it has 3 Mg at 2.34 to 2.44 Å, where F had 3 Mg at 1.99 Å. At a charge of +1, with one unpaired electron and 70% of the atoms' spin on one As, it has 1 F at 1.93 Å, where F had 3 Mg at 1.99 Å (of which 3 Mg are now 2.48 to 2.86 Å away), and lies 0.8 Å off the site, and one Mg atom has moved 1.4 Å away from the defect's site. At a charge of +2, it has 2 F at 1.88 Å, where F had 3 Mg at 1.99 Å (of which 3 Mg are now 2.61 to 3.05 Å away), and lies 1.1 Å off the site, and one Mg atom has moved 1.8 Å away from the defect's site.", "The defect's own relaxation in HSE06 gained 0.05 eV at +4, 0.02 eV at +3, 0.01 eV at +2, 0.01 eV at +1, 0.01 eV at 0, 0.01 eV at −1 and 0.01 eV at −2.", "The atoms then move, by 5.5 amu^½ Å in mass-weighted distance, and give 2.66 eV to phonons, so the emission peaks at 2.16 eV. Of that relaxation, 0.78 eV is the correction for the cell's size, mostly for the ions' polarisation beyond it. The motion and its forces are only those within the cell. By the forces that set off that motion, the phonons' mean energy is 39 meV, and so the Huang–Rhys factor is 68. That makes the band 0.76 eV wide at half its height in the cold, and 0.95 eV at 300 K. The two states' parabolas cross 0.44 eV up, which is the classical barrier to capture without light. Any error in HSE06's gap passes into these energies. Stiff modes rule the phonons' mean energy, so the Huang–Rhys factor is a lower bound. This hybrid's light, as it's calculated here, wasn't checked against measurement.", "The study stops at a charge of +4, though the defect may have more electrons to lose. So a level may be missing where the Fermi level is low. Runs beyond it were made, but some didn't settle or moved atoms too far out for this cell.", "The charge +3 is stable by only 0.11 eV, which is within this method's error, so it may not be stable at all. HSE06 often makes so wide a gap too narrow, by a few tenths of an eV or, in the widest, by over 2 eV, so levels may lie further from one edge or both than is given, and one just inside the true gap may be missed."], "on DD-RSH-CAM": ["Our DFT code then relaxed the perfect cell and nine of the defect's structures in DD-RSH-CAM, on the same lattice. The perfect cell's atoms moved by up to 0.01 Å, which gained 0.03 eV, and the defect's structures were given the same moves beforehand. The valence-band top and the gap of 14.21 eV are DD-RSH-CAM's by our DFT code for the crystal's own cell, whose atoms were relaxed likewise, but on a k-mesh and with its symmetry kept. That widened the gap by 0.01 eV. DD-RSH-CAM's share of exact exchange falls from 100% at short range to 51% at long range, which is the inverse of the crystal's electronic permittivity, and is half way between at 0.3 Å.", "At each structure's end our DFT code searched for a lower electronic state, with the net spin free. The atoms were held in that search, so it can miss a state that is lower only once they have moved. For the states that count it found none more than 0.03 eV lower.", "At a charge of +2 the defect was also relaxed from the structure and spin that it has in HSE06, which gave no clearly lower state that it holds tightly. Last, this hybrid relaxed the defect straight from each supplied structure. At +4 that gave the state that counts, whose gain on relaxing is from there.", "With r²SCAN, VASP also relaxed the states that are stable or nearly so in a larger supercell, of 192 atoms whose images lie 13.1 Å apart, and corrected them likewise. That changed their energies by −0.03 eV at +4, +0.41 eV at +3, +0.13 eV at +2, +0.02 eV at +1, +0.07 eV at 0, +0.03 eV at −1 and +0.06 eV at −2. DD-RSH-CAM wasn't run in that cell, and its energies at those charges are given the same changes. A still larger cell might move a level by up to as much again, either way. Any other charge takes the change of the nearest one that was repeated, or of that one's earlier structure where the larger cell chose another.", "As the Fermi level rises through the gap, the defect's charge goes from +4 to +3, then +2, then +1, then 0, then −1, then −2. (+4/+3) lies 6.43 eV above the valence-band top and 7.78 eV below the conduction-band bottom. (+3/+2) lies 6.67 eV above the valence-band top and 7.54 eV below the conduction-band bottom. (+2/+1) lies 7.95 eV above the valence-band top and 6.27 eV below the conduction-band bottom. (+1/0) lies 8.71 eV above the valence-band top and 5.50 eV below the conduction-band bottom. (0/−1) lies 10.36 eV above the valence-band top and 3.85 eV below the conduction-band bottom. (−1/−2) lies 11.23 eV above the valence-band top and 2.98 eV below the conduction-band bottom.", "Counting from the valence-band top, the study from r²SCAN's energies, in HSE06's gap of 9.5 eV, has (+4/+3) at 2.89 eV; (+3/+2) at 3.32 eV; (+2/+1) at 4.66 eV; (+1/0) at 5.29 eV; (0/−1) at 6.87 eV; (−1/−2) at 7.73 eV.", "At a charge of −2, it has 4 Mg at 2.36 to 2.57 Å and 1 F at 2.88 Å, where F had 3 Mg at 1.99 Å, and lies 1.1 Å off the site. At a charge of −1, with one unpaired electron and 68% of the atoms' spin on one As, it has 4 Mg at 2.39 to 2.66 Å and 5 F at 2.81 to 2.90 Å, where F had 3 Mg at 1.99 Å and 4 F at 2.81 Å, and lies 0.9 Å off the site. At a charge of 0, with two unpaired electrons and 72% of the atoms' spin on one As, it has 3 Mg at 2.35 to 2.48 Å, where F had 3 Mg at 1.99 Å. At a charge of +1, with one unpaired electron and 73% of the atoms' spin on one As, it has 1 F at 1.88 Å, where F had 3 Mg at 1.99 Å (of which 3 Mg are now 2.51 to 2.94 Å away), and lies 0.9 Å off the site, and one Mg atom has moved 1.4 Å away from the defect's site. At a charge of +2, it has 2 F at 1.81 Å, where F had 3 Mg at 1.99 Å (of which 3 Mg are now 2.54 to 3.03 Å away), and lies 1.1 Å off the site, and one Mg atom has moved 1.6 Å away from the defect's site.", "The defect's own relaxation in DD-RSH-CAM gained 0.42 eV at +4, 0.18 eV at +3, 0.19 eV at +2, 0.10 eV at +1, 0.04 eV at 0, 0.06 eV at −1 and 0.10 eV at −2.", "At a charge of +3 the defect can capture an electron from the conduction-band bottom, which frees 7.54 eV. The atoms then rearrange, by 13.4 amu^½ Å in mass-weighted distance, and give 1.98 eV to phonons, so the emission peaks at 5.57 eV. That relaxation includes its change of +0.16 eV from the first supercell to the larger one in r²SCAN, since that cell changed the two charges' energies unequally. Of the first supercell's 1.82 eV, 0.44 eV is the correction for the cell's size, mostly for the ions' polarisation beyond it. The motion and its forces are only those within the cell. An atom moves by 1.5 Å or more, even to the nearest copy of the final structure. Any error in DD-RSH-CAM's gap passes into these energies. So this capture's relaxation may include a step from one well to another, which one pair of parabolas doesn't describe, and no phonon energy, Huang–Rhys factor, barrier or width is given. This hybrid's light, as it's calculated here, wasn't checked against measurement.", "The study stops at a charge of +4, though the defect may have more electrons to lose. So a level may be missing where the Fermi level is low. Runs beyond it were made, but some didn't settle or moved atoms too far out for this cell.", "In our tests on seven alkali halides, DD-RSH-CAM's gap was within 0.45 eV of the measured one in five, and 0.8 and 1.3 eV too wide in the two fluorides. So this gap may be too wide, and levels may lie nearer one edge or both than is given."]}, "run_times": ["HSE06 single point, with a search for lower states, in our DFT code, 2 runs (78 atoms): 149 to 225 s each on 8 vCPUs (AMD EPYC, Intel Xeon).", "HSE06 relaxation, with a search for lower states, in our DFT code, 10 runs (78 atoms): 119 to 1,104 s each on 8 vCPUs (AMD EPYC, Intel Xeon).", "HSE06 band edges of the host in our DFT code (6 atoms): 5 s on 16 vCPUs (AMD EPYC).", "HSE06 relaxation of the host's own cell in our DFT code (6 atoms): 10 s on 8 vCPUs (AMD EPYC).", "HSE06 band edges of the host in our DFT code (6 atoms): 11 s on 8 vCPUs (AMD EPYC).", "DD-RSH-CAM single point, with a search for lower states, in our DFT code, 2 runs (78 atoms): 254 to 546 s each on 8 vCPUs (AMD EPYC).", "DD-RSH-CAM relaxation, with a search for lower states, in our DFT code, 12 runs (78 atoms): 270 to 3,054 s each on 8 vCPUs (AMD EPYC, Intel Xeon).", "DD-RSH-CAM band edges of the host in our DFT code (6 atoms): 10 s on 16 vCPUs (AMD EPYC).", "DD-RSH-CAM relaxation of the host's own cell in our DFT code (6 atoms): 80 s on 8 vCPUs (Intel Xeon).", "DD-RSH-CAM band edges of the host in our DFT code (6 atoms): 14 s on 8 vCPUs (AMD EPYC).", "HSE06 single point of a reference in our DFT code, 2 runs (2 atoms): 5 to 57 s each on 8 vCPUs (AMD EPYC).", "r²SCAN single point, with a search for lower states, in our DFT code, 8 runs (78 atoms): 30 to 329 s each on 8 vCPUs (AMD EPYC, Intel Xeon).", "r²SCAN single point of a reference in our DFT code, 2 runs (2 atoms): 5 to 6 s each on 8 vCPUs (AMD EPYC).", "G₀W₀ of the host in our DFT code (6 atoms): 6 s on 16 vCPUs (AMD EPYC).", "G₀W₀ of a doped supercell in our DFT code, 3 runs (78 atoms): 122 to 316 s each on 16 vCPUs (AMD EPYC, Intel Xeon)."]}